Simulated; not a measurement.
{"material": "amorphous Zr₁O₁.₄₅N₀.₃₆ on monolayer WSe₂", "family": "amorphous insulators on monolayer channels", "design": {"channel": "WSe2", "host": "Zr", "guest": "Zr", "share": 0.5, "nitrogen": 0.2}, "what": "one periodic stack of amorphous Zr₁O₁.₄₅N₀.₃₆ and monolayer WSe₂, with two interfaces", "formula": "W12Zr42H8N16O64Se24", "method": "A stack is periodic, with one perfect trigonal prismatic sheet of 12 formula units between the two faces of a film of the insulator. The film was melted and quenched alone by the learned potential PET-MAD, with every mass set to 25 u, and four hydrogens on each face, which extra anions balance (two H₂O in an oxide). Restraints kept it within 21 Å, the anions apart, and each hydrogen on an anion near its face. That potential, with D3's dispersion, laid the sheet on the film and set the stack's height. Then r²SCAN+rVV10 relaxed its atoms for up to about eight steps at Γ, and r²SCAN at one other k-point lined up the sheet and the film's middle by the potentials at their atoms. The insulator's edges are medians over 6 cells of the glass alone, which PET-MAD quenched and r²SCAN relaxed. They are from PBE0 with 1/ε∞ of exact exchange, in one snapshot of PET-MAD's zero-point and 300 K vibrations. The sheet is cut from the 2H crystal, as r²SCAN+rVV10 relaxes that. Its edges are the free sheet's in HSE06, each moved as spin–orbit coupling moves r²SCAN's. The code is our DFT code, but for the crystal, the spin–orbit shifts and the glass's ε∞, which are VASP's.", "check_against_measurements": {"summary": "This method failed its check, against 20 barriers for holes by photoemission on MoS₂ and WS₂ of one or more layers. A change of insulator was 1.31 eV off (root mean square), where 0.5 was allowed and predicting no change gives 1.28. The values were 1.0 eV off, and the worst, one each of TiO₂ and ZnO, 2.5 eV. Three changes of channel on silica were 0.95 eV off, against 0.57. Six conduction edges by internal photoemission were from 0.4 eV too low to 1.4 eV too high. These figures are from before hydrogen was tethered to the anions in the melt. The channel's gap, which the barrier for electrons subtracts, is unchecked, as are the density, the permittivity and the bonds.", "properties": {}}, "caveats": ["The barriers rest on the dipoles of the film's faces, which the potential and the assumed amount of hydrogen set, and the standard errors leave that out. The potential feels no long-range field, and nothing keeps a film unpolarised. So a stack's barriers are for the film's middle, between faces whose own can differ by 2 eV. An insulator that is grown on a sheet may meet it quite differently, and its screening of the sheet's gap isn't included.", "A stack has a gap if r²SCAN gives it over 0.3 eV at its one k-point. The others are averaged in, and the mean is unsound if they are the majority.", "By our own rule, a cell is partly crystallised if its cations' strongest Bragg peak is over half a perfect crystal's. Glassy ones have 0.15 to 0.4 of it, and some lie between.", "The hybrid's gaps of these glasses can miss those of real films by about 2 eV either way. Silica's is 9.9 eV against a measured 8.9 (Afanas'ev and Stesmans, 2000).", "The quick quench leaves defects in some films, such as molecules of water, or silicon with under four anions."], "this_stack": {"electron_barrier_ev": 1.175, "hole_barrier_ev": 1.201, "r2scan_gap_at_one_k_point_ev": 2.235}, "mean_of_all_stacks": {"electron_barrier_ev": 0.966, "hole_barrier_ev": 1.41, "percent_with_a_gap": 100.0}, "partly_crystallised": false, "strongest_bragg_peak_of_the_cations": 0.266, "closest_pair_across_without_hydrogen": {"atoms": "Se–O", "angstrom": 2.95}, "hydrogens_on_no_anion": 0, "oxygens_with_two_or_more_hydrogens": 0, "quench_ps": 13.8, "structure_from_learned_potential": {"lattice_angstrom": [[11.424, 0.0, 0.0], [-5.712, 9.894, 0.0], [0.0, 0.0, 23.324]], "sites_fractional": [["W", 0.2159, 0.6614, 0.0679], ["Se", 0.8815, 0.3285, 0.995], ["Se", 0.8808, 0.3268, 0.1363], ["W", 0.3828, 0.9946, 0.0674], ["Se", 0.0513, 0.663, 0.9973], ["Se", 0.0481, 0.6605, 0.1393], ["W", 0.2153, 0.1613, 0.0663], ["Se", 0.8835, 0.8269, 0.996], ["Se", 0.8807, 0.828, 0.1374], ["W", 0.3798, 0.4946, 0.0655], ["Se", 0.0481, 0.1602, 0.9949], ["Se", 0.0478, 0.1601, 0.137], ["W", 0.548, 0.8285, 0.0663], ["Se", 0.2137, 0.4956, 0.9946], ["Se", 0.2142, 0.4931, 0.1382], ["W", 0.5458, 0.3262, 0.0657], ["Se", 0.2163, 0.9933, 0.9961], ["Se", 0.2173, 0.997, 0.1398], ["W", 0.7144, 0.6614, 0.0662], ["Se", 0.3802, 0.3272, 0.9943], ["Se", 0.3803, 0.3298, 0.1364], ["W", 0.8808, 0.9938, 0.0662], ["Se", 0.5484, 0.6616, 0.9946], ["Se", 0.5465, 0.6609, 0.1365], ["W", 0.7142, 0.16, 0.0657], ["Se", 0.3811, 0.8276, 0.996], ["Se", 0.3827, 0.8282, 0.1384], ["W", 0.883, 0.4955, 0.0667], ["Se", 0.5471, 0.1598, 0.9947], ["Se", 0.55, 0.1622, 0.1373], ["W", 0.0496, 0.8277, 0.0681], ["Se", 0.7149, 0.4942, 0.9953], ["Se", 0.7131, 0.4931, 0.1364], ["W", 0.0486, 0.328, 0.0659], ["Se", 0.7147, 0.9936, 0.9945], ["Se", 0.7148, 0.9946, 0.1375], ["O", 0.8971, 0.6655, 0.3516], ["Zr", 0.4903, 0.874, 0.3249], ["O", 0.9809, 0.8145, 0.5531], ["O", 0.2974, 0.742, 0.3409], ["Zr", 0.9949, 0.106, 0.3006], ["Zr", 0.6996, 0.8711, 0.6768], ["Zr", 0.2421, 0.9947, 0.8458], ["Zr", 0.8099, 0.3457, 0.6491], ["O", 0.8229, 0.8174, 0.7241], ["Zr", 0.4289, 0.8709, 0.8059], ["O", 0.8736, 0.1489, 0.3524], ["O", 0.4341, 0.1107, 0.4676], ["Zr", 0.8032, 0.7914, 0.3341], ["O", 0.7764, 0.5819, 0.7676], ["N", 0.7954, 0.3531, 0.3959], ["O", 0.5941, 0.4383, 0.3371], ["Zr", 0.2636, 0.5439, 0.3139], ["O", 0.5148, 0.2608, 0.5605], ["O", 0.3679, 0.3758, 0.5497], ["N", 0.6536, 0.1615, 0.6152], ["N", 0.3718, 0.525, 0.3852], ["O", 0.6339, 0.023, 0.8041], ["Zr", 0.8658, 0.05, 0.4293], ["N", 0.2276, 0.1006, 0.5485], ["O", 0.2912, 0.7037, 0.7601], ["Zr", 0.3391, 0.0706, 0.2789], ["N", 0.5526, 0.681, 0.7063], ["O", 0.6847, 0.3246, 0.8362], ["Zr", 0.8675, 0.3431, 0.4802], ["O", 0.1012, 0.3135, 0.5946], ["N", 0.189, 0.1772, 0.6764], ["Zr", 0.5304, 0.086, 0.6872], ["O", 0.5637, 0.37, 0.4399], ["Zr", 0.5034, 0.2432, 0.7992], ["O", 0.9449, 0.1176, 0.7989], ["Zr", 0.1004, 0.5068, 0.742], ["O", 0.2537, 0.4622, 0.7358], ["O", 0.9254, 0.4162, 0.5671], ["O", 0.0156, 0.6199, 0.7606], ["O", 0.1718, 0.912, 0.3197], ["O", 0.3079, 0.8648, 0.8658], ["O", 0.7757, 0.3583, 0.2719], ["Zr", 0.648, 0.4195, 0.2591], ["O", 0.1742, 0.8608, 0.4286], ["O", 0.6534, 0.8058, 0.5969], ["O", 0.0936, 0.6016, 0.4225], ["Zr", 0.6391, 0.651, 0.7802], ["N", 0.7046, 0.6412, 0.2594], ["Zr", 0.2298, 0.0261, 0.7159], ["Zr", 0.8525, 0.4928, 0.8182], ["O", 0.504, 0.4344, 0.7875], ["O", 0.9475, 0.379, 0.8006], ["O", 0.3562, 0.0367, 0.6333], ["O", 0.9674, 0.3364, 0.6885], ["N", 0.0817, 0.8999, 0.7715], ["Zr", 0.3781, 0.3476, 0.3437], ["N", 0.9856, 0.247, 0.4712], ["N", 0.9299, 0.0312, 0.5975], ["O", 0.6852, 0.1769, 0.4861], ["O", 0.4545, 0.2321, 0.701], ["O", 0.8769, 0.9325, 0.2669], ["O", 0.9742, 0.997, 0.4845], ["O", 0.4256, 0.7908, 0.44], ["O", 0.3486, 0.9014, 0.5388], ["Zr", 0.3429, 0.3503, 0.7316], ["Zr", 0.396, 0.2659, 0.4884], ["Zr", 0.5432, 0.7053, 0.4321], ["N", 0.965, 0.9752, 0.374], ["N", 0.7697, 0.7874, 0.842], ["O", 0.9174, 0.6052, 0.887], ["O", 0.4278, 0.7057, 0.2634], ["Zr", 0.896, 0.6096, 0.5659], ["Zr", 0.5246, 0.0929, 0.5459], ["N", 0.3889, 0.0171, 0.7651], ["Zr", 0.3648, 0.239, 0.6171], ["O", 0.0651, 0.5436, 0.3042], ["O", 0.1969, 0.1537, 0.3123], ["N", 0.8553, 0.5467, 0.6497], ["Zr", 0.9499, 0.9473, 0.8153], ["O", 0.9779, 0.2631, 0.2565], ["O", 0.2789, 0.1789, 0.7837], ["Zr", 0.2467, 0.7415, 0.4745], ["O", 0.4107, 0.1597, 0.8707], ["Zr", 0.3817, 0.6856, 0.6875], ["N", 0.2462, 0.2421, 0.4275], ["Zr", 0.0992, 0.7109, 0.3544], ["O", 0.1022, 0.8552, 0.6588], ["Zr", 0.0085, 0.1757, 0.6613], ["Zr", 0.8095, 0.1698, 0.7772], ["O", 0.6404, 0.8242, 0.3496], ["Zr", 0.9429, 0.7196, 0.7135], ["Zr", 0.1645, 0.025, 0.3928], ["Zr", 0.519, 0.5774, 0.5856], ["O", 0.3996, 0.1515, 0.3581], ["O", 0.5873, 0.0411, 0.3717], ["O", 0.1157, 0.6842, 0.5526], ["Zr", 0.8203, 0.8543, 0.5431], ["O", 0.7279, 0.641, 0.5631], ["O", 0.4415, 0.429, 0.6531], ["O", 0.5146, 0.8926, 0.6873], ["O", 0.1071, 0.3756, 0.3589], ["O", 0.7177, 0.8893, 0.4736], ["O", 0.3254, 0.4237, 0.2796], ["O", 0.8112, 0.0707, 0.7018], ["O", 0.2157, 0.539, 0.5002], ["O", 0.7087, 0.675, 0.41], ["O", 0.8356, 0.5163, 0.4863], ["O", 0.3609, 0.613, 0.6042], ["O", 0.1632, 0.5927, 0.6625], ["O", 0.5093, 0.6113, 0.5035], ["Zr", 0.0779, 0.1539, 0.5374], ["Zr", 0.581, 0.1903, 0.4071], ["Zr", 0.1856, 0.9061, 0.5777], ["O", 0.6989, 0.2475, 0.7253], ["O", 0.4603, 0.2657, 0.2523], ["Zr", 0.1919, 0.3975, 0.436], ["Zr", 0.9131, 0.3493, 0.3259], ["O", 0.0755, 0.9832, 0.8802], ["N", 0.4923, 0.7028, 0.8298], ["O", 0.4464, 0.984, 0.2695], ["Zr", 0.1489, 0.5132, 0.5832], ["Zr", 0.7492, 0.5208, 0.4108], ["H", 0.612, 0.6351, 0.2581], ["H", 0.754, 0.6999, 0.2246], ["H", 0.4682, 0.6894, 0.2303], ["H", 0.9597, 0.2774, 0.2174], ["H", 0.945, 0.6997, 0.8886], ["H", 0.5261, 0.7191, 0.8712], ["H", 0.3981, 0.6193, 0.8316], ["H", 0.7416, 0.7765, 0.8838]]}, "structure_after_r2scan": {"lattice_angstrom": [[11.424, 0.0, 0.0], [-5.712, 9.894, 0.0], [0.0, 0.0, 23.324]], "sites_fractional": [["W", 0.2309, 0.6601, 0.0629], ["Se", 0.8974, 0.3272, 0.9901], ["Se", 0.8966, 0.3256, 0.1329], ["W", 0.3986, 0.9928, 0.0623], ["Se", 0.0656, 0.6599, 0.9911], ["Se", 0.0641, 0.6592, 0.1349], ["W", 0.2304, 0.1604, 0.0619], ["Se", 0.8973, 0.8255, 0.9911], ["Se", 0.8971, 0.8264, 0.134], ["W", 0.3959, 0.4924, 0.0613], ["Se", 0.0634, 0.1594, 0.9902], ["Se", 0.0637, 0.1589, 0.1337], ["W", 0.5636, 0.8271, 0.062], ["Se", 0.2295, 0.4935, 0.9902], ["Se", 0.2302, 0.4922, 0.134], ["W", 0.5606, 0.3233, 0.0619], ["Se", 0.2307, 0.9923, 0.9914], ["Se", 0.2322, 0.9942, 0.1345], ["W", 0.7298, 0.6598, 0.0625], ["Se", 0.3961, 0.3257, 0.9894], ["Se", 0.3955, 0.3276, 0.1331], ["W", 0.8971, 0.9926, 0.0622], ["Se", 0.5643, 0.6601, 0.9904], ["Se", 0.5611, 0.6593, 0.133], ["W", 0.7301, 0.1593, 0.0615], ["Se", 0.397, 0.8258, 0.9905], ["Se", 0.3979, 0.8267, 0.1344], ["W", 0.8984, 0.4935, 0.0623], ["Se", 0.5631, 0.1589, 0.9895], ["Se", 0.5649, 0.1587, 0.1336], ["W", 0.0635, 0.8249, 0.0628], ["Se", 0.7289, 0.4916, 0.9914], ["Se", 0.7285, 0.4905, 0.1333], ["W", 0.0638, 0.3259, 0.0619], ["Se", 0.7307, 0.9927, 0.9899], ["Se", 0.7306, 0.9936, 0.1338], ["O", 0.8854, 0.656, 0.3528], ["Zr", 0.4804, 0.8589, 0.3398], ["O", 0.9812, 0.8125, 0.5517], ["O", 0.2804, 0.723, 0.3508], ["Zr", 0.9922, 0.0925, 0.3034], ["Zr", 0.7008, 0.887, 0.6729], ["Zr", 0.246, 0.0117, 0.844], ["Zr", 0.8098, 0.3543, 0.6504], ["O", 0.8202, 0.8251, 0.7193], ["Zr", 0.4308, 0.8823, 0.8059], ["O", 0.8794, 0.1456, 0.3567], ["O", 0.4242, 0.109, 0.4681], ["Zr", 0.7951, 0.7815, 0.336], ["O", 0.7786, 0.5958, 0.7691], ["N", 0.7889, 0.3468, 0.398], ["O", 0.5917, 0.4203, 0.3353], ["Zr", 0.257, 0.5327, 0.3217], ["O", 0.507, 0.2731, 0.5575], ["O", 0.2892, 0.336, 0.5413], ["N", 0.6477, 0.1771, 0.6152], ["N", 0.3709, 0.5147, 0.3917], ["O", 0.6376, 0.0395, 0.806], ["Zr", 0.8697, 0.0475, 0.4344], ["N", 0.2227, 0.0893, 0.5501], ["O", 0.2874, 0.7084, 0.7629], ["Zr", 0.3357, 0.0556, 0.2793], ["N", 0.5522, 0.6825, 0.6979], ["O", 0.6864, 0.3461, 0.8367], ["Zr", 0.8635, 0.3419, 0.4832], ["O", 0.0766, 0.3143, 0.6067], ["N", 0.1857, 0.1787, 0.672], ["Zr", 0.5319, 0.0895, 0.687], ["O", 0.5455, 0.364, 0.4361], ["Zr", 0.5098, 0.2577, 0.7954], ["O", 0.9603, 0.1373, 0.7704], ["Zr", 0.0992, 0.5123, 0.7475], ["O", 0.2536, 0.4674, 0.7365], ["O", 0.92, 0.4209, 0.5692], ["O", 0.0128, 0.6258, 0.7616], ["O", 0.1635, 0.8976, 0.3201], ["O", 0.313, 0.8818, 0.8656], ["O", 0.7755, 0.3466, 0.2725], ["Zr", 0.6453, 0.4034, 0.2575], ["O", 0.1774, 0.8591, 0.4295], ["O", 0.6444, 0.8173, 0.5937], ["O", 0.0687, 0.6006, 0.4297], ["Zr", 0.6412, 0.6642, 0.7744], ["N", 0.6927, 0.6247, 0.2598], ["Zr", 0.2288, 0.0277, 0.7139], ["Zr", 0.8561, 0.5133, 0.8225], ["O", 0.5059, 0.4444, 0.7812], ["O", 0.9472, 0.3909, 0.8087], ["O", 0.3599, 0.0374, 0.6317], ["O", 0.9512, 0.3371, 0.7005], ["N", 0.08, 0.9066, 0.7699], ["Zr", 0.3768, 0.3377, 0.3484], ["N", 0.9856, 0.249, 0.4791], ["N", 0.9146, 0.0233, 0.6105], ["O", 0.6778, 0.1766, 0.4886], ["O", 0.4495, 0.2362, 0.698], ["O", 0.872, 0.9198, 0.2695], ["O", 0.9755, 0.0098, 0.495], ["O", 0.4324, 0.7897, 0.4366], ["O", 0.3485, 0.8983, 0.5365], ["Zr", 0.3408, 0.3547, 0.7282], ["Zr", 0.3818, 0.2605, 0.4883], ["Zr", 0.5389, 0.6891, 0.4385], ["N", 0.9601, 0.9639, 0.3786], ["N", 0.774, 0.8131, 0.8348], ["O", 0.9067, 0.6392, 0.888], ["O", 0.4184, 0.6983, 0.2738], ["Zr", 0.892, 0.609, 0.5655], ["Zr", 0.5161, 0.0973, 0.5464], ["N", 0.3897, 0.026, 0.7641], ["Zr", 0.3593, 0.2342, 0.6165], ["O", 0.0571, 0.5327, 0.3075], ["O", 0.1922, 0.1392, 0.311], ["N", 0.8538, 0.5533, 0.651], ["Zr", 0.9583, 0.9693, 0.8076], ["O", 0.9854, 0.2569, 0.2612], ["O", 0.2778, 0.1862, 0.7803], ["Zr", 0.2443, 0.7378, 0.4731], ["O", 0.415, 0.175, 0.867], ["Zr", 0.3744, 0.6871, 0.6891], ["N", 0.2399, 0.2279, 0.4226], ["Zr", 0.0866, 0.6988, 0.3564], ["O", 0.1048, 0.856, 0.6594], ["Zr", 0.9964, 0.1754, 0.6742], ["Zr", 0.807, 0.1909, 0.7753], ["O", 0.6343, 0.8131, 0.3534], ["Zr", 0.9409, 0.7241, 0.712], ["Zr", 0.1652, 0.0167, 0.3922], ["Zr", 0.5312, 0.6013, 0.5947], ["O", 0.3962, 0.1411, 0.3573], ["O", 0.5919, 0.0402, 0.376], ["O", 0.1141, 0.6817, 0.553], ["Zr", 0.8248, 0.8622, 0.5483], ["O", 0.7309, 0.6531, 0.5714], ["O", 0.4325, 0.4292, 0.6455], ["O", 0.5061, 0.893, 0.689], ["O", 0.1018, 0.38, 0.3709], ["O", 0.7202, 0.882, 0.4757], ["O", 0.3186, 0.4132, 0.2857], ["O", 0.7756, 0.0807, 0.6983], ["O", 0.2169, 0.5443, 0.5003], ["O", 0.6979, 0.6622, 0.4116], ["O", 0.8114, 0.5043, 0.4901], ["O", 0.3563, 0.6197, 0.6057], ["O", 0.155, 0.5869, 0.6655], ["O", 0.5024, 0.59, 0.5104], ["Zr", 0.0819, 0.1625, 0.5513], ["Zr", 0.5752, 0.185, 0.4084], ["Zr", 0.184, 0.8995, 0.5772], ["O", 0.6886, 0.2578, 0.7288], ["O", 0.4635, 0.2453, 0.2467], ["Zr", 0.1917, 0.386, 0.4449], ["Zr", 0.9084, 0.3383, 0.329], ["O", 0.0798, 0.0132, 0.8739], ["N", 0.4958, 0.7122, 0.8258], ["O", 0.4356, 0.9628, 0.279], ["Zr", 0.1492, 0.5155, 0.5845], ["Zr", 0.7397, 0.5096, 0.411], ["H", 0.5964, 0.609, 0.2625], ["H", 0.7325, 0.6839, 0.2244], ["H", 0.4753, 0.6884, 0.2462], ["H", 0.9877, 0.2824, 0.2217], ["H", 0.8909, 0.7147, 0.8838], ["H", 0.5309, 0.7256, 0.8669], ["H", 0.4017, 0.6287, 0.8274], ["H", 0.7392, 0.8257, 0.8733]]}, "definitions": "The barrier for holes is the channel's valence edge less the insulator's, and that for electrons is the insulator's conduction edge less the channel's. By our own rule, the glass's valence edge passes over one filled level for every 20 anions, which in oxides usually puts it 0.2 to 0.7 eV under the highest, and with nitrogen can put it further. Its conduction edge passes over up to as many empty levels that are spread over fewer than ten atoms.", "run_times": ["r²SCAN and HSE06 on the channel in our DFT code, 2 runs (3 to 12 atoms): 24 to 45 s each on 16 vCPUs (AMD EPYC, Intel Xeon).", "melt, quench and vibrations of the glass with PET-MAD, 6 runs (101 atoms): 2,112 to 2,162 s each on 4 vCPUs (AMD EPYC).", "r²SCAN relaxation of the glass in our DFT code, 6 runs (101 atoms): 88 to 740 s each on 16 vCPUs (AMD EPYC).", "levels of the glass in our DFT code, once with HSE06 and twice with dielectric-dependent PBE0, 6 runs (101 atoms): 194 to 850 s each on 16 vCPUs (AMD EPYC, Intel Xeon).", "melt and quench of the film with PET-MAD, 16 runs (130 atoms): 825 to 1,561 s each on 4 vCPUs (Intel Xeon).", "relaxation of the sheet on the film with PET-MAD and D3, 16 runs (166 atoms): 211 to 730 s each on 4 vCPUs (AMD EPYC, Intel Xeon).", "r²SCAN+rVV10 relaxation of the stack in our DFT code, 16 runs (166 atoms): 84 to 163 s each on 16 vCPUs (AMD EPYC)."]}